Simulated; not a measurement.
{"formula": "C2H7N4SBr", "space_group": "P-1", "property": "refractive index and optical absorption", "method": {"name": "r²SCAN+rVV10 by independent particles, moved to HSE06's gap, without excitons, local fields, phonons or spin–orbit coupling", "program": "dft", "known_error": "In our tests on three crystals of molecules or rare-gas atoms the refractive index was 6 to 9% too high, partly because their relaxed cells are denser than the measured ones."}, "notes": ["Local fields, which are strong in a molecule or a molecular ion, would lower the index most along its bonds, and can halve the birefringence.", "The onsets rest on HSE06's gap, which is too narrow in such crystals, and leave out excitons, which lower a real edge and so take back much of that error, or reverse it. In our two tests, that gap lay 0.3 and 0.4 eV above the measured edge of absorption.", "Coordinates of k are in the reciprocal axes of the conventional cell.", "The remaining notes are on the crystal's structure and ground state.", "In a crystal of molecules, the gap in r²SCAN+rVV10 was typically 35 to 45% narrower than by G₀W₀ in our tests."], "caution": "The crystal's structure or ground state is in some doubt; see the notes after the results.", "structure": {"cell": {"a": 4.656, "b": 7.744, "c": 9.314, "alpha": 93.19, "beta": 91.52, "gamma": 103.93}, "sites": [["C", "2i", 0.0501, 0.1399, 0.2369], ["C", "2i", 0.2211, 0.6463, 0.6583], ["H", "2i", 0.058, 0.3871, 0.1754], ["H", "2i", 0.0061, 0.8923, 0.3036], ["H", "2i", 0.1935, 0.9731, 0.6017], ["H", "2i", 0.2293, 0.4473, 0.7929], ["H", "2i", 0.3207, 0.219, 0.0692], ["H", "2i", 0.2824, 0.0001, 0.1175], ["H", "2i", 0.432, 0.4464, 0.6378], ["N", "2i", 0.0642, 0.994, 0.6842], ["N", "2i", 0.023, 0.7001, 0.7482], ["N", "2i", 0.2397, 0.1226, 0.1373], ["N", "2i", 0.3092, 0.5076, 0.703], ["S", "2i", 0.3385, 0.7412, 0.5052], ["Br", "2i", 0.2758, 0.6993, 0.1033]], "relaxed_in": "r²SCAN+rVV10", "starting_structure": "a measured one from the Crystallography Open Database"}, "values": {"refractive_index_at_long_wavelengths": 1.81, "electronic_permittivity": 3.29, "refractive_index_at_589_nm": 1.86, "refractive_index_at_589_nm_by_polarisation": {"at 45° from a": 1.64, "at 30° from b": 1.92, "at 33° from c": 2.01}, "birefringence_at_long_wavelengths": 0.33, "birefringence_at_589_nm": 0.373, "abbe_number": 24, "onset_of_direct_absorption_at_1_per_μm_eV": 4.43, "onset_above_band_gap_eV": 0.2, "onset_of_direct_absorption_at_10_per_μm_eV": 4.47, "direct_absorption_at_589_nm_per_μm": 0, "efficiency_of_an_ideal_solar_cell_0.5_μm_thick_by_direct_absorption_percent": 0.0}, "ground_state": {"method": "r²SCAN+rVV10", "program": "dft", "energy_above_hull_meV_per_atom": 52, "magnetic_order": "none"}, "notes_on_the_results": {"notes": ["Every transition is moved up by 0.81 eV, which makes the least direct gap 4.43 eV, as in HSE06. The band gap in HSE06 is 4.24 eV, and without phonons nothing is absorbed between the two.", "The transition across r²SCAN+rVV10's least direct gap, at a point near k = (−0.29, 0.3, 0.4), is weak: its Kane energy 2|p|²/m is 0.05 eV, as a mean over polarisations. The first transition at that point whose mean Kane energy is 1 eV or more lies 1.83 eV higher. But absorption is strong just above that gap, so the transition across the least direct gap doesn't describe the edge.", "The polarisations' onsets lie close together: their spread, from where one reaches 1 per μm to where all do, is 0.08 eV.", "Up to 11 eV, the mean ε₂, smoothed by 0.1 eV, has peaks of 3.7 at 4.8 eV, 4.2 at 6.5 eV and 3.4 at 8.2 eV.", "The remaining notes are on the crystal's structure and ground state.", "Its volume ends 6% smaller and its cell's a ends 6% shorter than in the measured structure from which it began. The calculation leaves out thermal and zero-point expansion."]}, "run_times": {"this_property": ["HSE06 single point with band energies (30 atoms, 16 k-points, bands at 5 k-points): 15 s on 16 vCPUs (AMD EPYC).", "r²SCAN+rVV10 single point with independent-particle optics (30 atoms, 60 k-points, 30-point k-mesh for the optics, 125 bands, k·p interpolation between the k-points): 19 s on 16 vCPUs (AMD EPYC).", "r²SCAN+rVV10 single point with independent-particle optics (30 atoms, 60 k-points, 1 k-point for the optics, 47 empty bands): 23 s on 16 vCPUs (AMD EPYC).", "Together these used 15 vCPU-minutes."]}}